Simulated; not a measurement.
{"material": "amorphous B₆₈Y₃₂ oxide", "nominal_atomic_percent": {"B": 27.2, "O": 60.0, "Y": 12.8}, "how_its_cells_were_made": "The learned potential PET-MAD-S 1.6 cooled 6 melts of about 100 atoms (starting temperature 3100 to 3800 K) at 84 to 100 K/ps, with its pressure corrected to DFT's, to 45% of their starting temperature, and then to 300 K in a few ps. VASP, in r²SCAN+rVV10 without spin, then relaxed each glass's atoms and volume at 0 K. Springs kept the hot anions from pairing. So fast a quench leaves more disorder than a real glass has, and the composition may really crystallise or unmix.", "cell": "Number 5 of 6. One cell's values scatter about the glass's.", "atoms_in_the_cell": {"B": 27, "O": 60, "Y": 13}, "structure": {"method": "A learned potential's quench, last relaxed in r²SCAN+rVV10 by our DFT code.", "cubic_cell_side_angstrom": 10.346, "positions_angstrom": {"B": [[0.41, 2.72, 9.0], [1.22, 6.46, 7.03], [1.4, 8.52, 2.47], [4.46, 2.69, 8.62], [3.38, 7.33, 6.27], [0.85, 0.6, 5.43], [4.78, 4.42, 1.99], [1.36, 8.28, 5.07], [3.36, 9.09, 1.44], [9.78, 2.06, 6.96], [4.9, 7.88, 10.26], [8.34, 10.13, 2.26], [4.58, 1.92, 2.04], [1.21, 6.28, 1.19], [7.87, 6.91, 5.45], [7.36, 7.11, 9.8], [3.53, 2.53, 6.24], [7.49, 2.96, 6.74], [3.26, 9.62, 9.5], [5.65, 7.97, 5.54], [1.44, 4.0, 0.34], [2.5, 4.96, 5.6], [10.07, 9.39, 0.7], [6.78, 2.54, 4.47], [8.3, 4.18, 3.33], [7.92, 8.97, 8.0], [9.14, 5.77, 0.85]], "O": [[10.28, 6.08, 1.66], [7.46, 3.58, 7.92], [0.66, 7.27, 5.9], [6.45, 1.25, 4.35], [8.67, 5.85, 5.88], [5.13, 1.55, 8.84], [0.35, 1.09, 6.68], [6.93, 9.86, 8.29], [7.0, 5.87, 9.27], [5.05, 3.11, 1.52], [3.93, 1.27, 5.86], [10.3, 1.76, 9.77], [4.61, 9.21, 9.48], [10.14, 3.09, 7.79], [3.64, 4.68, 2.67], [1.91, 7.33, 1.63], [8.03, 5.5, 3.11], [9.62, 3.79, 3.37], [8.32, 7.75, 4.44], [0.1, 9.01, 9.85], [1.0, 7.91, 3.7], [2.76, 9.2, 2.69], [3.59, 5.94, 5.68], [1.15, 1.38, 4.43], [2.68, 9.93, 8.33], [8.82, 9.23, 7.0], [3.7, 1.9, 3.07], [8.53, 2.0, 6.39], [4.24, 6.82, 9.72], [8.12, 7.8, 8.72], [1.16, 3.27, 1.4], [2.47, 7.23, 7.41], [5.7, 5.35, 1.63], [0.84, 9.57, 5.51], [8.95, 0.65, 3.08], [2.72, 9.71, 0.41], [7.29, 3.24, 3.41], [0.39, 9.27, 1.88], [1.83, 5.36, 0.39], [8.35, 6.87, 0.65], [3.58, 2.94, 7.55], [4.43, 8.24, 1.36], [7.49, 2.06, 0.48], [3.02, 3.53, 5.42], [2.78, 8.21, 5.21], [1.64, 5.1, 6.75], [6.02, 9.41, 5.53], [0.36, 6.55, 8.15], [5.26, 7.68, 4.12], [1.73, 5.21, 4.34], [7.23, 9.43, 2.58], [4.61, 7.93, 6.59], [4.56, 3.83, 9.37], [8.79, 10.04, 0.9], [6.36, 7.93, 0.12], [6.64, 3.19, 5.71], [6.67, 7.08, 6.03], [8.99, 4.55, 0.29], [1.44, 3.61, 9.36], [5.06, 0.7, 1.67]], "Y": [[3.37, 6.73, 3.48], [4.86, 10.11, 7.38], [0.61, 8.91, 7.84], [6.6, 3.93, 10.2], [4.62, 0.04, 3.93], [8.07, 10.02, 4.97], [1.95, 3.15, 3.47], [6.77, 7.21, 2.43], [3.13, 5.39, 8.7], [8.76, 5.47, 8.03], [6.51, 0.2, 0.05], [9.4, 2.23, 1.38], [10.03, 6.08, 4.11]]}}, "density": {"method": "The volume that VASP's r²SCAN+rVV10 gave after the learned potential's quench.", "known_error": "It was 4% from the measured density (root mean square) in 45 oxide glasses and dense films.", "g_per_cm3": 3.61}, "thermal_conductivity": {"method": "Calculated by the harmonic theory of Allen and Feldman, in r²SCAN+rVV10 without spin, by our plane-wave PAW DFT code. That relaxed the cell's atoms again at its volume, to 0.003 eV/Å, and found its force constants by perturbation theory, at 500 eV and Γ. They were interpolated to 4×4×4 wavevectors, with the long-ranged forces of the Born charges. A mode's diffusivity sums its couplings to the others by the heat flux, and we gave that sum's delta function a Gaussian's standard deviation of 1.7 meV, which is four spacings of the lower half of the modes. The modes have Bose–Einstein statistics, and the structure is frozen at every temperature. Anharmonicity, the long free paths of sound waves, any electrons' heat and a film's interfaces are left out.", "known_error": "It usually reads low, and it failed its check on films. For about 55 bulk oxide glasses at room temperature, it gave a median 0.8 of the measured value, and 0.65 to 1.1 for eight in ten. About a quarter of those were measured as diffusivities, which we multiplied by our own heat capacities. For 19 oxide and nitride films the median was 0.8 too, but that range was 0.5 to 1.6, and it predicted the changes between one laboratory's films no better than assuming none. In–Zn and In–Ga–Zn oxides read 0.45 to 0.75, and no oxide of Hf or Zr could be checked. Other temperatures are nearly unchecked, and the cold values can be much lower still, as Si₃N₄'s was at 100 K.", "at_300_k_w_per_m_k": 0.696, "along_x_y_and_z_at_300_k_w_per_m_k": [0.696, 0.689, 0.704], "by_temperature_w_per_m_k": {"100 K": 0.389, "150 K": 0.511, "200 K": 0.592, "250 K": 0.651, "300 K": 0.696, "400 K": 0.763, "500 K": 0.808, "600 K": 0.839}}, "dielectric_response": {"method": "Perturbation theory in r²SCAN+rVV10 by our DFT code, on a shifted 2×2×2 mesh, with the ions' part from the harmonic modes at Γ. One soft mode can dominate that part in a cell.", "known_error": "These weren't themselves checked against measurements. In 356 oxide cells both constants were a median 2% above those of a method in VASP, whose static constant erred by about 25% against measured oxides. That one was 1.6 to 1.8 times too high for five of nine films with much La or Zr, and only 0.4 to 0.6 of the four highest measured constants, those of Nb₂O₅, SrTa₂O₆, LaLuO₃ and a bismuth borate.", "electronic_dielectric_constant": 3.01, "static_dielectric_constant": 10.2, "mean_born_charges_e": {"B": 2.3, "O": -1.85, "Y": 3.76}}, "run_times": ["r²SCAN+rVV10 relaxation, perturbation theory with a field and Allen–Feldman sums in our DFT code (100 atoms): 359 s on 16 vCPUs (AMD EPYC)."]}